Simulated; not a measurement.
{"formula": "Rb2FeCrSe4", "space_group": "Fddd", "property": "effective masses", "method": {"name": "r²SCAN+rVV10 without spin–orbit coupling or phonons, as the bare bands' conductivity masses, averaged over each edge's carriers at 300 K", "program": "The DFT code and BoltzTraP2 26.3.1", "known_error": "We have no test on magnets or on bands as narrow as its holes', whose masses depend strongly on the functional, and whose real carriers often hop as small polarons."}, "notes": ["A carrier's mass is the harmonic mean over directions.", "The distance to the next band is the least at one k-point, among the states within 0.1 eV of the edge.", "The moments are held in their order, which a real crystal may have lost at 300 K. Another order, even of nearly the same energy, can halve or double a heavy mass.", "Values are capped at 50 mₑ. A heavier mass is only rough, and the interpolation's noise can make it far too light.", "Coordinates of k are in the reciprocal axes of the conventional cell.", "The remaining notes are on the crystal's structure and ground state.", "r²SCAN's large moments can open a gap in a chalcogenide or pnictide of Fe, Co or Ni that is really a metal, as FeSe is, though a real gap may also be over twice as wide.", "r²SCAN+rVV10 can choose the wrong magnetic order, or give one to a crystal that really has none."], "caution": "Some of these results are doubtful; see the notes after them.", "structure": {"origin_choice": 2, "cell": {"a": 5.76, "b": 13.562, "c": 23.994}, "sites": [["Rb", "16g", 0.125, 0.125, 0.4456], ["Fe", "8a", 0.125, 0.125, 0.125], ["Cr", "8b", 0.125, 0.125, 0.625], ["Se", "32h", 0.1186, 0.2778, 0.93]], "relaxed_in": "r²SCAN+rVV10", "starting_structure": "a calculated one from the Alexandria database"}, "values": {"electron_mass_mₑ": 2.4, "electron_masses_by_direction_mₑ": {"along b": 1.6, "along a": 1.6, "along c": "over 50"}, "electron_density_of_states_mass_mₑ": 2.8, "effective_density_of_conduction_states_at_300_K_per_cm3": 1.2e+20, "conduction_bottom_at": "zone-boundary point k = (0, 1, 1)", "distance_to_the_next_conduction_band_of_its_spin_eV": 0.08, "hole_mass_mₑ": 4.6, "hole_masses_by_direction_mₑ": {"along a": 1.6, "along b": "over 50", "along c": "over 50"}, "hole_density_of_states_mass_mₑ": 8.3, "effective_density_of_valence_states_at_300_K_per_cm3": 6e+20, "valence_top_at": "near k = (0.48, 0, 0.02)", "distance_to_the_next_valence_band_of_its_spin_eV": 0.3}, "ground_state": {"method": "r²SCAN+rVV10", "program": "dft", "energy_above_hull_meV_per_atom": 44, "magnetic_order": "antiferromagnetic"}, "notes_on_the_results": {"notes": ["Electrons, whose edge lies at the zone-boundary point k = (0, 1, 1): 1.61 mₑ along b, 1.62 along a and 970 along c, with a harmonic mean of 2.42. Their density-of-states mass, with all bands and valleys, is 2.82 mₑ. At the edge's own wavevector, the next band of its spin lies 0.22 eV higher. Among the states within 0.1 eV of the edge, that vertical distance falls to about 0.08 eV.", "Holes, whose edge lies at a point near k = (0.48, 0, 0.02): 1.59 mₑ along a, 58 along b and 2000 along c, with a harmonic mean of 4.63. Their density-of-states mass, with all bands and valleys, is 8.32 mₑ. At the edge's own wavevector, the next band of its spin lies 0.40 eV lower. Among the states within 0.1 eV of the edge, that vertical distance falls to about 0.30 eV.", "HSE06 puts the valence top near k = (0.33, 0, 0), so the holes' masses may differ from these.", "The gap of these bands, 0.60 eV, is well under HSE06's, 1.61, but HSE06 can overstate the gaps of such compounds, so either may be the nearer.", "The real crystal may be a metal, without these band edges."]}, "run_times": {"this_property": ["r²SCAN+rVV10 single point with band energies, 6 runs (16 atoms, 80 k-points, spin-polarised): from 33 s (bands at 1 k-point) to 3.1 min (bands at 320 k-points) on 16 vCPUs, summing to 9.0 min.", "BoltzTraP2, band interpolation and Boltzmann transport (16 atoms, 10 bands, 219 irreducible k-points): 5 s on 4 vCPUs (AMD EPYC).", "Together these used 2.4 vCPU-hours."]}}